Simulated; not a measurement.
{"title": "Sn dissolved in C49 TiSi₂", "series": ["Guests in C49 TiSi₂, between the sites", "Guests in C49 TiSi₂, on the Si site", "Guests in C49 TiSi₂, on the Ti site", "Sn in silicides, between the sites", "Sn in silicides, on a metal's site", "Sn in silicides, on a non-metal's site"], "method": "Plane-wave PAW DFT in our DFT code, in a neutral periodic cell of the ideal crystal, of fixed size, at 0 K, with no zero-point energy or spin–orbit coupling. The learned potential PET-OMat-S 1.0 proposed starting structures, and gives none of the values. r²SCAN relaxed them with quicker settings: a 2×2×2 k-mesh, a smearing of 0.2 eV, coarser grids, larger cores for a host's late metals, and plane waves that fade out around 390 eV. r²SCAN's energies are single points at those structures, on a 5×5×5 mesh (interpolated from a coarser one) with that cutoff at 390 eV and a search for lower electronic and magnetic states, and are extrapolated from a smearing of 0.1 eV to none. PBEsol, RPBE and optB86b-vdW gave single points on the coarse mesh, with spin only where r²SCAN has moments and with those structures stretched to each one's own lattice, and take r²SCAN's correction for the mesh.", "definitions": "A solution energy is that of putting one guest atom in the crystal, and is positive where that costs energy. The guest comes from white (β) Sn. A removed host atom goes to a reservoir at either of two limits. Each is where the host meets that pure element (hexagonal close-packed Ti; diamond-cubic Si) or, if that comes first, where the other element's vacancies cost nothing. Each method has its own limits, which are named as in r²SCAN. These are outer bounds, which ignore antisites, the host's other compounds and any that the guest would form. A relaxation volume is by how much the defect would swell the crystal at a fixed shape (which the bulk modulus also assumes), from the cell's pressure. The strain energy is roughly what that swelling would take off the solution energy, and hasn't been taken off. A route's highest saddle includes the making of any vacancy, and so is its activation energy in equilibrium, along its easiest direction. Routes and sites that aren't listed aren't compared, and may be lower.", "known_errors": "These solution energies haven't been checked against measurements. Interstitials' barriers in compounds haven't been checked against measurements. In compounds, activation energies were on average 51% off the measured ones, and 9 of 10 were too high. That misses our mark for the values. In tests, a final mesh 1.6 times as dense moved 9 solution energies by 0.03 eV on average (0.9% of their size, and 0.06 eV at most). Cells of twice the size moved 15 solution energies by 0.05 eV on average (1.4% of their size, and 0.19 eV at most). VASP in our DFT code's place moved 9 solution energies by 0.01 eV on average (0.3% of their size, and 0.03 eV at most).", "host": {"name": "C49 TiSi₂", "structure": "ZrSi₂ type (C49)", "space_group": "Cmcm (63)", "r²SCAN lattice constants, Å": [3.527, 13.514, 3.565], "r²SCAN bulk modulus, GPa": 139, "supercell": "120 sites, at least 13.2 Å from their images", "formation energy, eV per atom": {"r²SCAN": -0.55, "PBEsol": -0.67, "RPBE": -0.52, "optB86b-vdW": -0.57}, "r²SCAN mean Bader charges, e": {"Ti": 1.25, "Si": -0.62}, "r²SCAN chemical potentials, in eV from the pure elements'": {"Ti-rich (where Si vacancies cost nothing)": {"Ti": -0.25, "Si": -0.71}, "Si-rich": {"Ti": -1.66, "Si": 0.0}}}, "sites": {"on the Ti site": {"solution energy, eV": {"against pure Ti": {"r²SCAN": 6.49, "PBEsol": 6.13, "RPBE": 5.75, "optB86b-vdW": 5.96}, "Ti-rich (where Si vacancies cost nothing)": {"r²SCAN": 6.25, "PBEsol": 6.13, "RPBE": 5.56, "optB86b-vdW": 5.96}, "Si-rich": {"r²SCAN": 4.83, "PBEsol": 4.11, "RPBE": 4.18, "optB86b-vdW": 4.26}}, "agreement": "r²SCAN, PBEsol, RPBE and optB86b-vdW put its value against pure Ti from 5.75 to 6.49 eV, a spread of 11% of r²SCAN's value.", "in r²SCAN": {"guest's nearest atoms' distances, Å": {"Si": [2.68, 2.69, 2.69, 2.69, 2.74, 2.75, 2.76, 2.76, 2.94, 2.94], "Ti": [3.38, 3.39]}, "guest's Bader charge, e": 0.52, "guest's Bader volume, Å³": 16.3, "guest's moment, μB": 0.0, "relaxation volume, Å³": 17.4, "those distances in the perfect crystal, Å": {"Si": [2.58, 2.58, 2.58, 2.58, 2.66, 2.66, 2.66, 2.66, 2.81, 2.81], "Ti": [3.31, 3.31]}, "guest's distance from the site, Å": 0.06, "largest move of a host atom, Å": 0.15, "strain energy of the fixed cell, eV": 0.08, "atoms around the guest (x y z from it, Å)": "Si 1.83 0.73 1.81; Si 1.83 0.73 -1.83; Si -1.85 0.73 1.81; Si -1.84 0.72 -1.83; Si -0.01 -2.02 1.86; Si -0.01 -2.01 -1.88; Si 1.85 -2.04 -0.01; Si -1.87 -2.04 -0.01; Si 1.79 2.33 -0.01; Si -1.81 2.32 -0.01; Ti -0.01 2.87 1.79; Ti -0.01 2.87 -1.80"}}, "on the Si site": {"solution energy, eV": {"against pure Si": {"r²SCAN": 1.28, "PBEsol": 1.45, "RPBE": 1.34, "optB86b-vdW": 1.33}, "Ti-rich (where Si vacancies cost nothing)": {"r²SCAN": 0.58, "PBEsol": 0.44, "RPBE": 0.65, "optB86b-vdW": 0.48}, "Si-rich": {"r²SCAN": 1.28, "PBEsol": 1.45, "RPBE": 1.34, "optB86b-vdW": 1.33}}, "agreement": "r²SCAN, PBEsol, RPBE and optB86b-vdW put its value against pure Si from 1.28 to 1.45 eV, a spread of 13% of r²SCAN's value.", "in r²SCAN": {"guest's nearest atoms' distances, Å": {"Si": [2.63, 2.63, 2.63, 2.63, 3.14, 3.14, 3.17, 3.17], "Ti": [2.74, 2.74, 2.74, 2.74]}, "guest's Bader charge, e": -0.2, "guest's Bader volume, Å³": 18.6, "guest's moment, μB": 0.0, "relaxation volume, Å³": 10.9, "those distances in the perfect crystal, Å": {"Si": [2.51, 2.51, 2.51, 2.51, 3.13, 3.13, 3.15, 3.15], "Ti": [2.66, 2.66, 2.66, 2.66]}, "guest's distance from the site, Å": 0.01, "largest move of a host atom, Å": 0.12, "strain energy of the fixed cell, eV": 0.03, "atoms around the guest (x y z from it, Å)": "Si 1.85 0.02 -1.87; Si 1.85 0.02 1.87; Si -1.85 0.02 -1.87; Si -1.85 0.02 1.87; Ti 1.82 2.05 0.00; Ti -1.82 2.05 0.00; Ti 0.00 -2.03 -1.84; Ti 0.00 -2.03 1.85; Si -1.76 -2.61 0.00; Si 1.76 -2.61 0.00; Si 0.00 2.63 1.78; Si 0.00 2.63 -1.78", "each Wyckoff site's energy over the lowest, with the quicker settings, eV": [["4c", 0.3], ["4c", 0.0]]}}, "added, as an interstitial": {"solution energy, eV": {"r²SCAN": 5.93, "PBEsol": 5.87, "RPBE": 5.64, "optB86b-vdW": 5.76}, "agreement": "r²SCAN, PBEsol, RPBE and optB86b-vdW put it from 5.64 to 5.93 eV, a spread of 5% of r²SCAN's value.", "in r²SCAN": {"form": "The guest is on a site of Si, 0.07 Å from its centre. An atom of Si (3.9 Å from the guest) lies off the sites, 2.22 Å from an atom of Si.", "guest's nearest atoms' distances, Å": {"Si": [2.57, 2.69, 3.09, 3.16, 3.16, 3.2], "Ti": [2.67, 2.67, 2.7, 2.7, 2.89, 2.89]}, "guest's moment, μB": 0.0, "relaxation volume, Å³": 30.4, "atoms around the guest (x y z from it, Å)": "Si 0.00 -1.72 -1.91; Ti -1.81 0.68 1.84; Ti 1.81 0.68 1.84; Si 0.00 -2.09 1.70; Ti -1.81 0.61 -1.91; Ti 1.81 0.61 -1.91; Ti -1.78 -2.27 -0.08; Ti 1.78 -2.27 -0.08; Si 0.00 2.71 1.47; Si -1.82 2.59 -0.11; Si 1.82 2.59 -0.11; Si 0.00 2.58 -1.88; Si 0.00 -0.49 3.41", "strain energy of the fixed cell, eV": 0.24}}}, "compared": {"Ti-rich (where Si vacancies cost nothing)": {"lowest of these sites": {"r²SCAN": "Si site", "PBEsol": "Si site", "RPBE": "Si site", "optB86b-vdW": "Si site"}, "each route's highest saddle over the guest on its lowest site, or in a pair with a vacancy where that lies lower, eV": {"as an interstitial": {"r²SCAN": 7.77, "PBEsol": 7.94, "RPBE": 7.32, "optB86b-vdW": 7.77}, "by Si vacancies": {"r²SCAN": 0.88, "PBEsol": 0.81, "RPBE": 0.79, "optB86b-vdW": 0.79}}, "such a pair's depth under the lowest site, with its vacancy paid for and with no clusters, eV": {"on Si sites": {"r²SCAN": 0.26, "PBEsol": 0.27, "RPBE": 0.31, "optB86b-vdW": 0.35}}, "lowest of these routes": {"r²SCAN": "by Si vacancies", "PBEsol": "by Si vacancies", "RPBE": "by Si vacancies", "optB86b-vdW": "by Si vacancies"}}, "Si-rich": {"lowest of these sites": {"r²SCAN": "Si site", "PBEsol": "Si site", "RPBE": "Si site", "optB86b-vdW": "Si site"}, "each route's highest saddle over the guest on its lowest site, eV": {"as an interstitial": {"r²SCAN": 6.8, "PBEsol": 6.66, "RPBE": 6.32, "optB86b-vdW": 6.58}, "by Si vacancies": {"r²SCAN": 1.33, "PBEsol": 1.55, "RPBE": 1.17, "optB86b-vdW": 1.28}}, "lowest of these routes": {"r²SCAN": "by Si vacancies", "PBEsol": "by Si vacancies", "RPBE": "by Si vacancies", "optB86b-vdW": "by Si vacancies"}}}, "run_times": ["r²SCAN relaxation of the perfect supercell, in our DFT code (120 atoms): 64 s on 16 vCPUs (AMD EPYC).", "r²SCAN single points at the full cutoff, on the fine mesh with a search for lower electronic states, and on the coarse mesh, in our DFT code, 8 runs (120 to 121 atoms): 25 to 31 s each on one H100.", "single points in PBEsol, RPBE, optB86b-vdW, in our DFT code, 4 runs (120 to 121 atoms): 9 to 52 s each on one H100.", "relaxations of a reference crystal or molecule in each functional, in our DFT code, 8 runs (2 to 8 atoms): 5 to 69 s each on 8 vCPUs (AMD EPYC).", "a search for single sites' forms with the learned potential PET-OMat-S 1.0, which only proposes structures, 2 runs (120 atoms): 102 to 166 s each on 4 vCPUs (AMD EPYC).", "r²SCAN relaxations of one site, in our DFT code, 2 runs (120 atoms): 67 to 149 s each on 8 vCPUs (AMD EPYC 9755, Intel Xeon 6975P-C).", "a search for forms and paths with the learned potential PET-OMat-S 1.0, which only proposes structures, 2 runs (121 atoms): 1,300 to 1,420 s each on 8 vCPUs (AMD EPYC, Intel Xeon).", "a stretch of the search for the lowest path, which is many r²SCAN relaxations and elastic bands, in our DFT code (121 atoms): 407 s on one H100."]}